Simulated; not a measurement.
{"material": "amorphous SiO₂/largely crystalline HfO₂ with an oxide layer of 75% Li and 25% Al", "family": "dipole layers between amorphous silica and largely crystalline hafnia", "design": {"dopant": "Al", "codopant": "Li", "share": 75}, "added_cations_1e14_per_cm2": {"Al": 1.81, "Li": 5.44}, "method": "Learned potentials made this structure. NEP89 quenched the two films, and PET-MAD relaxed them, and then, with every mass set to 25 u, melted the middle of the stack at 5000 K, held it at 3200 K for 4.5 ps, cooled it to 1400 K in 9 ps and then to 100 K, and relaxed it. r²SCAN at 500 eV (PAW, Γ point, dipole correction) then relaxed it for up to 12 steps, towards 0.12 eV/Å. Atoms tagged 0 stayed where the potentials put them, and those tagged 2 moved as one body. The undoped stacks' and crystalline oxides' values were calculated beforehand in the DFT code, with the same PAW files. A threshold shift is the vacuum step of a blank, which is the same stack with a layer of HfO₂, less this stack's.", "check_against_measurements": "This method missed its check: for six elements, differences between mean shifts were 0.32 V off, where 0.25 was allowed and predicting no change gives 0.44. That supports a large change's direction, and not its size. The other quantities are unchecked. Measured with Al alone, in other stacks: +40 mV for each 10¹⁴/cm² (Suarez-Segovia et al., IEEE Electron Device Letters), and +0.12 V for 0.56 nm of its oxide (Zheng et al., IEEE Transactions on Electron Devices, 2022). No measured shift was compared for Li.", "limits": "There is no silicon channel, gate metal or fixed charge, and the layer was put at the interface by hand. The potentials have no explicit long-range electrostatics. PET-MAD's energies favour large dipoles more than r²SCAN's do, so it probably exaggerates differences between layers. The slab's free faces can set its gap. The melt's height is fixed by an assumed volume for each oxide, which the added thickness mostly repeats.", "note": "This is one small glass. Its step scatters from glass to glass by 0.6 to 1.2 V, depending on the layer, so only the mean of many is a prediction. A state's shares are as the DFT code divides it among the atoms, and another division would give other shares.", "zero_of_the_shifts": "The blank only adds HfO₂ to HfO₂, which should shift nothing, yet its vacuum step lies 0.26 ± 0.05 V from that of the stack with no layer, for an unknown cause. So the zero of these shifts is unsure by about that much, and those from the blank were mostly more negative than the measured ones.", "threshold_shift_of_all_cells_V": {"mean": -0.633, "standard_error": 0.081, "cells": 126, "mean_from_the_stack_with_no_layer": -0.372}, "r2SCAN": {"vacuum_step_hafnia_less_silica_eV": -0.555, "slab_gap_eV": 4.355, "highest_filled_state_shares": {"O": 0.95, "Si": 0.0, "Hf": 0.03, "Al": 0.0, "Li": 0.01}, "lowest_empty_state_shares": {"O": 0.62, "Si": 0.23, "Hf": 0.06, "Al": 0.02, "Li": 0.07}, "threshold_shift_V": -0.859, "largest_force_left_eV_per_angstrom": 0.11, "dopants": {"Al": {"effective_coordination_number": 3.91, "oxygen_bond_angstrom": 1.77, "share_of_its_oxygens_on_Si": 0.71, "share_of_its_oxygens_on_Hf": 0.14}, "Li": {"effective_coordination_number": 3.29, "oxygen_bond_angstrom": 1.97, "share_of_its_oxygens_on_Si": 0.37, "share_of_its_oxygens_on_Hf": 0.74}}, "Si_O_Si_bridges": 42, "oxygens_on_one_Si": 12, "O_O_bonds": 0}, "structure_from_the_learned_potentials": {"cell_angstrom": [10.5, 10.5, 27.0], "elements": "O O O O O Si Si O Si Si Si O Si Si O O O Si O Si Si O O Si Si Si O O O O O Si O O O O O O O O Si O O O Si O O O O O O O O Si O O O Si Si O Si Si Si O Si O Si O O O O O Hf O O O Hf O Hf O O O O O O O Hf O O O Hf Hf O O O O Hf O O O O O O Hf Hf O Hf O Hf O O Hf O O Hf Hf O O Hf O Hf O Hf O Hf O Hf O O Hf O Hf O O Hf O O O O O O O Hf Hf O O Al Li Li Li O O O Li Li O Al Li", "tags": "10101100000011110010110100110001001100111010000101011100101101001011011021122222121211221221222121211111111222211122211221121112221212122121121111111111111111", "positions_angstrom": [[9.414, 7.327, 10.39], [6.463, 9.793, 5.042], [6.453, 5.462, 14.165], [7.145, 3.904, 5.423], [7.079, 7.829, 13.024], [9.28, 0.783, 8.777], [5.062, 9.721, 5.88], [4.737, 3.018, 5.966], [2.286, 0.317, 5.96], [1.471, 7.931, 7.229], [6.609, 5.971, 8.316], [3.157, 4.156, 7.696], [4.214, 2.242, 12.822], [8.434, 6.008, 10.587], [1.068, 8.049, 8.823], [3.108, 1.043, 13.093], [5.326, 6.929, 7.941], [5.747, 4.28, 6.158], [3.794, 7.932, 10.306], [3.699, 2.698, 7.156], [10.486, 8.538, 9.944], [1.779, 5.497, 17.525], [3.79, 0.089, 5.324], [2.98, 4.136, 14.893], [8.681, 3.822, 5.991], [6.807, 9.943, 8.31], [9.712, 9.882, 9.457], [4.51, 2.352, 11.205], [4.597, 8.189, 5.771], [6.177, 4.528, 7.709], [0.676, 4.201, 8.335], [3.819, 1.802, 9.838], [8.748, 3.639, 7.611], [8.982, 10.395, 5.103], [2.42, 2.707, 9.76], [6.981, 6.134, 9.846], [1.889, 9.407, 6.672], [8.011, 6.479, 7.595], [9.757, 2.158, 9.522], [7.649, 0.763, 8.748], [2.231, 4.208, 9.044], [4.516, 2.015, 8.375], [3.618, 0.158, 10.028], [9.978, 0.842, 7.32], [9.97, 1.032, 5.704], [5.452, 10.163, 7.42], [8.366, 7.775, 5.28], [3.501, 3.599, 13.434], [2.732, 6.909, 6.977], [0.841, 9.065, 11.213], [0.962, 0.732, 5.096], [4.899, 6.293, 12.036], [7.662, 9.4, 15.054], [3.419, 6.573, 11.171], [9.45, 2.54, 5.344], [2.49, 1.681, 6.834], [7.796, 5.639, 12.051], [7.912, 9.303, 5.621], [4.636, 9.34, 10.501], [6.068, 9.347, 9.67], [9.066, 6.73, 6.335], [6.437, 6.347, 12.788], [4.341, 6.862, 6.632], [4.889, 5.607, 5.726], [8.252, 8.889, 13.571], [9.337, 5.275, 5.653], [9.73, 3.672, 8.895], [4.793, 9.573, 12.064], [0.046, 7.358, 6.665], [2.857, 5.359, 10.085], [9.238, 4.703, 10.05], [7.828, 9.237, 7.255], [9.735, 9.259, 20.418], [2.115, 5.489, 14.682], [9.946, 5.447, 14.174], [0.348, 0.509, 20.138], [7.067, 7.508, 21.508], [5.915, 2.259, 21.948], [4.476, 2.257, 20.428], [3.107, 9.25, 21.89], [1.934, 0.131, 16.134], [0.663, 5.759, 21.954], [6.994, 5.766, 18.196], [5.916, 5.762, 21.948], [9.756, 0.424, 16.377], [9.056, 2.294, 18.254], [7.068, 4.009, 21.514], [3.106, 5.753, 21.902], [4.286, 9.326, 17.971], [0.349, 4.007, 20.141], [9.733, 2.259, 20.42], [2.954, 7.46, 17.737], [3.07, 0.507, 19.943], [5.596, 4.007, 20.132], [3.107, 2.249, 21.907], [4.281, 5.773, 18.263], [9.734, 5.759, 20.416], [9.588, 4.227, 16.277], [0.664, 2.256, 21.958], [9.542, 9.223, 18.298], [4.954, 10.016, 14.824], [5.576, 1.944, 13.59], [1.729, 9.199, 18.241], [7.129, 0.905, 14.314], [0.377, 5.911, 16.01], [6.806, 0.976, 16.416], [0.426, 9.276, 16.693], [5.597, 7.505, 20.122], [4.478, 5.755, 20.427], [3.073, 7.495, 19.942], [8.354, 2.262, 21.886], [8.228, 7.49, 17.809], [9.842, 8.401, 13.462], [4.169, 4.3, 16.03], [1.816, 7.504, 21.527], [1.814, 4.004, 21.534], [8.323, 4.009, 19.929], [4.356, 7.386, 16.19], [5.644, 5.71, 16.659], [8.323, 0.513, 19.928], [7.064, 0.509, 21.511], [9.555, 5.808, 18.302], [5.784, 9.021, 16.333], [8.355, 9.259, 21.878], [2.799, 3.732, 17.786], [4.245, 2.189, 18.121], [8.295, 0.426, 17.707], [3.071, 3.996, 19.95], [0.665, 9.256, 21.955], [4.48, 9.255, 20.42], [9.676, 7.531, 16.342], [1.816, 0.505, 21.529], [1.636, 2.172, 18.124], [0.351, 7.509, 20.133], [8.345, 4.206, 17.872], [5.916, 9.259, 21.941], [8.355, 5.763, 21.88], [2.07, 3.072, 15.714], [8.326, 7.507, 19.926], [7.065, 9.232, 17.915], [6.967, 4.042, 16.335], [5.594, 0.509, 20.126], [2.829, 0.49, 17.859], [8.273, 4.39, 14.607], [8.01, 10.333, 12.846], [2.378, 8.952, 13.638], [3.833, 9.919, 13.489], [5.63, 2.457, 16.714], [2.036, 0.041, 11.32], [1.044, 5.386, 13.106], [1.657, 7.663, 16.147], [2.084, 6.768, 12.131], [6.861, 7.276, 16.248], [1.98, 1.371, 14.785], [2.922, 7.366, 14.757], [8.299, 2.527, 14.154], [1.04, 8.266, 12.758], [0.128, 2.174, 16.876]]}, "structure_after_r2SCAN": {"cell_angstrom": [10.5, 10.5, 27.0], "elements": "O O O O O Si Si O Si Si Si O Si Si O O O Si O Si Si O O Si Si Si O O O O O Si O O O O O O O O Si O O O Si O O O O O O O O Si O O O Si Si O Si Si Si O Si O Si O O O O O Hf O O O Hf O Hf O O O O O O O Hf O O O Hf Hf O O O O Hf O O O O O O Hf Hf O Hf O Hf O O Hf O O Hf Hf O O Hf O Hf O Hf O Hf O Hf O O Hf O Hf O O Hf O O O O O O O Hf Hf O O Al Li Li Li O O O Li Li O Al Li", "tags": "10101100000011110010110100110001001100111010000101011100101101001011011021122222121211221221222121211111111222211122211221121112221212122121121111111111111111", "positions_angstrom": [[9.434, 7.298, 10.359], [6.463, 9.793, 5.042], [6.434, 5.358, 13.998], [7.145, 3.904, 5.423], [7.108, 7.734, 12.809], [9.271, 0.768, 8.774], [5.062, 9.721, 5.88], [4.737, 3.018, 5.966], [2.286, 0.317, 5.96], [1.471, 7.931, 7.229], [6.609, 5.971, 8.316], [3.157, 4.156, 7.696], [4.32, 2.137, 12.677], [8.473, 5.974, 10.56], [1.072, 8.038, 8.807], [3.182, 0.972, 12.946], [5.326, 6.929, 7.941], [5.747, 4.28, 6.158], [3.809, 7.89, 10.211], [3.699, 2.698, 7.156], [10.481, 8.53, 9.912], [2.031, 5.309, 17.203], [3.79, 0.089, 5.324], [3.092, 3.992, 14.603], [8.681, 3.822, 5.991], [6.807, 9.943, 8.31], [9.673, 9.844, 9.412], [4.649, 2.23, 11.079], [4.597, 8.189, 5.771], [6.177, 4.528, 7.709], [0.676, 4.201, 8.335], [3.814, 1.733, 9.798], [8.748, 3.639, 7.611], [8.982, 10.395, 5.103], [2.431, 2.668, 9.753], [7.008, 6.128, 9.842], [1.889, 9.407, 6.672], [8.011, 6.479, 7.595], [9.769, 2.137, 9.514], [7.64, 0.775, 8.728], [2.228, 4.167, 9.032], [4.516, 2.015, 8.375], [3.611, 0.092, 9.963], [9.978, 0.842, 7.32], [9.97, 1.032, 5.704], [5.452, 10.163, 7.42], [8.366, 7.775, 5.28], [3.6, 3.526, 13.128], [2.732, 6.909, 6.977], [0.863, 9.068, 11.141], [0.962, 0.732, 5.096], [4.901, 6.232, 11.921], [7.745, 9.321, 14.781], [3.435, 6.537, 11.072], [9.45, 2.54, 5.344], [2.49, 1.681, 6.834], [7.829, 5.5, 12.002], [7.912, 9.303, 5.621], [4.641, 9.296, 10.449], [6.087, 9.313, 9.647], [9.066, 6.73, 6.335], [6.434, 6.263, 12.653], [4.341, 6.862, 6.632], [4.889, 5.607, 5.726], [8.313, 8.79, 13.319], [9.337, 5.275, 5.653], [9.741, 3.643, 8.883], [4.801, 9.498, 12.01], [0.046, 7.358, 6.665], [2.868, 5.318, 10.032], [9.266, 4.675, 10.029], [7.828, 9.237, 7.255], [10.042, 9.034, 20.001], [2.231, 5.33, 14.394], [10.086, 5.355, 13.84], [0.655, 0.285, 19.721], [7.374, 7.284, 21.092], [6.222, 2.034, 21.531], [4.783, 2.033, 20.011], [3.414, 9.026, 21.473], [2.216, -0.053, 15.747], [0.97, 5.535, 21.537], [7.271, 5.555, 17.788], [6.223, 5.538, 21.531], [10.032, 0.241, 15.925], [9.388, 2.088, 17.854], [7.375, 3.785, 21.097], [3.413, 5.529, 21.485], [4.577, 9.101, 17.672], [0.656, 3.783, 19.724], [10.04, 2.035, 20.004], [3.158, 7.197, 17.364], [3.377, 0.283, 19.526], [5.903, 3.783, 19.715], [3.414, 2.025, 21.49], [4.542, 5.553, 17.875], [10.041, 5.535, 20.0], [9.759, 3.974, 15.82], [0.971, 2.032, 21.541], [9.828, 9.029, 17.882], [5.028, 9.965, 14.722], [5.657, 1.864, 13.494], [2.011, 8.998, 17.837], [7.304, 0.85, 14.023], [0.514, 5.706, 15.742], [7.149, 0.984, 16.08], [0.7, 9.088, 16.297], [5.904, 7.281, 19.706], [4.786, 5.531, 20.01], [3.38, 7.271, 19.525], [8.662, 2.038, 21.469], [8.453, 7.309, 17.415], [9.879, 8.281, 13.262], [4.324, 4.102, 15.688], [2.123, 7.28, 21.11], [2.121, 3.78, 21.117], [8.63, 3.784, 19.512], [4.534, 7.191, 15.81], [5.874, 5.509, 16.265], [8.63, 0.289, 19.512], [7.371, 0.285, 21.094], [9.845, 5.564, 17.82], [5.955, 8.819, 16.054], [8.662, 9.035, 21.462], [3.042, 3.516, 17.441], [4.516, 1.99, 17.698], [8.594, 0.248, 17.29], [3.378, 3.772, 19.533], [0.972, 9.032, 21.538], [4.787, 9.031, 20.003], [9.858, 7.356, 15.949], [2.123, 0.281, 21.112], [1.914, 1.929, 17.775], [0.658, 7.285, 19.716], [8.578, 3.968, 17.448], [6.223, 9.034, 21.524], [8.662, 5.538, 21.464], [2.173, 2.921, 15.397], [8.633, 7.282, 19.509], [7.332, 9.075, 17.534], [7.165, 3.852, 15.927], [5.901, 0.285, 19.709], [3.132, 0.285, 17.457], [8.412, 4.285, 14.198], [8.082, 10.205, 12.542], [2.395, 8.899, 13.462], [3.855, 9.858, 13.45], [5.806, 2.325, 16.235], [2.128, -0.058, 11.41], [1.158, 5.254, 12.846], [1.835, 7.433, 15.801], [2.099, 6.733, 12.011], [7.06, 7.107, 15.902], [1.977, 1.261, 14.508], [3.062, 7.145, 14.406], [8.436, 2.457, 13.645], [1.057, 8.176, 12.626], [0.392, 1.999, 16.517]]}, "run_times": ["melt and quench of 2 cells with the learned potential PET-MAD, 64 runs (158 atoms): 1,994 to 8,509 s each on 4 vCPUs (AMD EPYC, Intel Xeon).", "r²SCAN relaxation, 126 runs (158 atoms): 89 to 1,089 s each on 16 vCPUs (AMD EPYC, Intel Xeon).", "HSE06 single point, 4 runs (158 atoms): 384 to 628 s each on 16 vCPUs (AMD EPYC, Intel Xeon)."]}